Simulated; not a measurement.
{"formula": "KAsH2", "space_group": "Pmmn", "property": "Bader charges", "method": {"name": "r²SCAN, with Bader's analysis of the density", "program": "our DFT code", "known_error": "In our tests on over 100 crystals, our DFT code's and VASP's mean charges of an element differed by 0.01 e in the median, and by about 0.3 e at most, in perchlorates, where our DFT code's match a calculation with all the electrons."}, "notes": ["A Bader charge is not an oxidation state: in a salt it's usually smaller, and in an alloy it also counts how the atoms share the space.", "Our own script averages the atoms' charges, and gives any maximum of the density on a bond between two like atoms of a non-metal or metalloid to those atoms.", "The remaining notes are on the crystal's structure and ground state.", "The gap in r²SCAN is typically 20 to 30% too narrow, by our tests."], "structure": {"origin_choice": 2, "cell": {"a": 4.467, "b": 5.46, "c": 7.105}, "sites": [["K", "2a", 0.25, 0.25, 0.2454], ["As", "2a", 0.25, 0.25, 0.768], ["H", "4f", 0.0054, 0.25, 0.6184]], "relaxed_in": "r²SCAN", "starting_structure": "a calculated one from the Alexandria database"}, "values": {"mean_charges_e": {"K": 0.82, "As": -0.17, "H": -0.32}, "mean_basin_volumes_Å3": {"K": 23.4, "As": 42.5, "H": 10.3}}, "ground_state": {"method": "r²SCAN", "program": "our DFT code", "energy_above_hull_meV_per_atom": 1, "magnetic_order": "none"}, "run_times": {"this_property": ["Our DFT code, r²SCAN single point with Bader charges (8 atoms, 240 k-points): 15 s on 4 vCPUs (Intel Xeon)."]}}